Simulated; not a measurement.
{"formula": "NiRuRhIr", "space_group": "R3m", "property": "plasma frequency and Fermi velocity", "method": {"name": "r²SCAN", "program": "The DFT code and BoltzTraP2 26.3.1", "known_error": "In our tests on 28 metals, its plasma frequencies missed the measured ones by 13% in the median and were mostly too high, most of all in the magnets Fe and FeSn, at 1.7 and 2.6 times the measured."}, "notes": ["BoltzTraP2 interpolated the bands from 1500 irreducible k-points. The sums over the Fermi surface are at 300 K, without spin–orbit coupling. The plasma frequency is Drude's, unscreened. All electrons are taken to have one mean free path λ, which isn't calculated. Correlations that make electrons heavier are left out.", "These are the figures of the magnetic order that is given, and can change much with that order.", "The remaining notes are on the crystal's structure and ground state.", "r²SCAN can give a metal moments that are too large, or that the real one lacks, and can choose the wrong order."], "caution": "The crystal's structure or ground state is in some doubt; see the notes after the results.", "structure": {"cell": {"a": 2.683, "c": 25.356}, "sites": [["Ni", "3a", 0, 0, 0], ["Ru", "3a", 0, 0, 0.1661], ["Rh", "3a", 0, 0, 0.5844], ["Ir", "3a", 0, 0, 0.4146]], "relaxed_in": "r²SCAN", "starting_structure": "a calculated one from the Alexandria database"}, "values": {"plasma_frequency_eV": 6.1, "rms_fermi_velocity_1e5_m_per_s": 4.07, "resistivity_times_mean_free_path_1e-16_ohm_m2": 6.07, "lowest_plasma_frequency_eV": 4.29, "highest_plasma_frequency_eV": 6.83, "resistivity_times_mean_free_path_along_best_axis_1e-16_ohm_m2": 4.93, "resistivity_times_mean_free_path_along_worst_axis_1e-16_ohm_m2": 11.3}, "ground_state": {"method": "r²SCAN", "program": "dft", "energy_above_hull_meV_per_atom": 68, "magnetic_order": "antiferromagnetic", "kind_of_order_is_decided_in_this_method": false}, "notes_on_the_results": {"notes": ["The plasma frequency is 6.83 eV in the ab plane and 4.29 along c, with a root mean square of 6.10. On their own k-mesh, these sums have 1.13 states per eV and atom at the Fermi level.", "The resistivity times λ is 4.93 × 10⁻¹⁶ Ω m² in the ab plane and 11.3 along c, with a harmonic mean of 6.07.", "The remaining notes are on the crystal's structure and ground state.", "The magnetic order is undecided, since the lowest states are too close to rank with confidence."]}, "run_times": {"this_property": ["r²SCAN single point with band energies, 10 runs (8 atoms, 2,700 k-points, spin-polarised): from 25 s (bands at 80 k-points) to 2.2 min (bands at 320 k-points) on 16 vCPUs, summing to 12 min.", "BoltzTraP2, band interpolation and Boltzmann transport, 4 runs (8 atoms, 32 bands): from 14 s (80 irreducible k-points) to 31 s (1,500 irreducible k-points) on 4 vCPUs (AMD EPYC), summing to 83 s.", "Together these used 3.4 vCPU-hours."]}}